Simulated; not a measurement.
{"property": "formation energy and charge levels of a defect in a 2D semiconductor or insulator", "host": "monolayer GeSe (puckered)", "formula": "GeSe", "defect": "an adatom of Se", "symbol": "Se_ad", "series": ["Adatoms on monolayer GeSe, with what is put in changing", "Monolayers with Se as an adatom, with the host changing"], "method": "Plane-wave PAW DFT in our DFT code, on a free-standing monolayer that repeats only in its plane, with no symmetry and no vibrations. r²SCAN+rVV10 made 108 rough relaxations in a cell of 48 sites at one k-point, from different sites, remade bonds, random moves and net spins, and from the lowest neutral shapes among 120 relaxations in the learned potential PET-MAD and in another. r²SCAN+rVV10 relaxed the lowest few at each charge in the main cell of 100 sites at Γ, and HSE06, which has no dispersion here, relaxed the lowest few of those, and each charge's shape at the next. r²SCAN+rVV10 also tried HSE06's lowest. rev-vdW-DF2 relaxed only r²SCAN+rVV10's lowest, or failing that HSE06's. Each of these three functionals has its own lattice, which is held. Forces were brought under 0.025 eV/Å. The charges from −2 to +2 were tried. The screened hybrid is a single point on HSE06's structure. It is r²SCAN with a share of exact exchange that follows the sheet's calculated screening, from 8% at short range to 100% at long range. Spin–orbit coupling is only in the values that name it, which are single points with any moment along the normal. Each listed charge's lowest state in the main cell was tested by our DFT code's search for lower electronic states. A charged cell is corrected to a lone defect by our own form of the dielectric-slab correction (after Komsa and others, Phys. Rev. X 4, 031044), with r²SCAN+rVV10's static polarisabilities and the far atoms' potentials.", "lab_check_and_known_error": "This kind missed its lab check for levels, sites and ionisation energies, and passed it for the type of doping. The levels were measured by tunnelling in Mo and W dichalcogenides on substrates, while these sheets are free, and are themselves uncertain by 0.1 to 0.35 eV. With spin–orbit shifts added, HSE06's one-electron levels missed 21 measured depths by 0.30 eV on average (14% of the gap, against a mark of 10%), mostly by being shallower, and ordered 87% of clearly different pairs rightly. Its charge transition levels missed 12 by 0.29 eV (15%), the screened hybrid's by 0.27 (14%), and both ordered only 55% rightly. HSE06 had the measured type of doping in 24 of 26 cases, and the site, shape or spin in 10 of 14, some of them measured on thicker crystals, and two hosts' ionisation energies missed by 3% on average. Before doubtful measurements were set aside those were 25 of 29, 10 of 15 and, for three hosts, 6%. No formation energy was checked against a measurement. In r²SCAN+rVV10, and mostly in Mo and W dichalcogenides, a cell about twice as large moved formation energies and levels by 0.02 eV on average (under 1% of the mean energy or gap), though a shallow carrier's can move by 0.2. In that functional VASP repeated 49 formation energies to 0.02 eV on average (0.7% of their mean size), and 99 levels to under 0.01 eV (0.3% of the gap). In 59 cases from across this kind, a search with three times the starts found an HSE06 state that was over 0.1 eV lower (4% of a typical gap) at 10 of 195 charges, by up to 0.85 eV, though at none in a Mo or W dichalcogenide.", "definitions": "A defect counts as named while its guests stay near their sites and no other atom leaves its own by most of a bond. Other defects of the same atoms, such as swaps, weren't searched in full. Charge transition levels are thermodynamic, between the lowest shapes and spins found at each charge, and include the weakly screened energy of charging a sheet in vacuum. Of the band gaps, only the screened hybrid's and G₀W₀'s have that energy too, so a level just beyond another method's edge (a negative depth) can be inside a free sheet's gap. The screened hybrid's depths can be a few tenths of an eV too large, as its gap is mostly wider than G₀W₀'s and lacks spin–orbit coupling. A substrate or a dielectric would narrow the gap, and make donors and acceptors shallower. A carrier spreads over the cell if its mean weight on the outer half of the atoms is over 60% of that on all. A charge that is only such a carrier isn't counted, and a method that doesn't hold a charge has no value for its levels. A defect that is positive at mid-gap acts as a donor, and one that is negative as an acceptor, while a neutral one may still be a deep trap. There two charges are given where a level lies within 0.1 eV, and a neutral defect's spread carrier counts as given up. The screening length is 2π times the in-plane polarisability. One-electron levels are Kohn–Sham eigenvalues above that method's valence band, aligned by the far atoms with no charge correction. They're among the ten bands on either side of the last filled one, less those that spread over the cell. Without spin or spin–orbit coupling each holds two electrons. HSE06's solid reservoirs have r²SCAN+rVV10's cells, which are scaled to its own minimum unless they hold layers, chains or molecules. In a limit that is rich in one of the host's elements, the monolayer sets the other's, and no further compound is considered. A method in which the monolayer is unstable against its elements has no such limits. Heights count from the bent sheet, and nearest atoms are in Å from the defect's middle, with z along the normal. Moments are Hirshfeld's. A small v is a vacancy.", "notes": ["Se_ad(+2) fits the model of its charge poorly, so its correction is less sure.", "Se_ad(+2) ended with another shape in rev-vdW-DF2 than it started with.", "Se_ad(-2) fits the model of its charge poorly, so its correction is less sure.", "In the screened hybrid the charge +1 is stable over less than 0.15 eV, which is within the method's error.", "In the screened hybrid the charge -1 is stable over less than 0.15 eV, which is within the method's error."], "host_values": {"lattice_constants_Å": {"HSE06": [3.798, 4.605], "r²SCAN+rVV10": [3.765, 4.633], "rev-vdW-DF2": [3.96, 4.285]}, "bonds_in_HSE06_Å": {"Ge–Se": [2.52, 2.57]}, "band_gap_eV": {"HSE06": 1.91, "screened hybrid": 2.65, "r²SCAN+rVV10": 1.61, "rev-vdW-DF2": 1.19, "r²SCAN+rVV10 with spin–orbit coupling": 1.57, "G₀W₀ from r²SCAN, on HSE06's structure": 2.65}, "valence_band_from_the_vacuum_eV": {"HSE06": -5.12, "screened hybrid": -5.51, "r²SCAN+rVV10": -4.99, "rev-vdW-DF2": -4.71, "r²SCAN+rVV10 with spin–orbit coupling": -4.97}, "static_screening_length_in_r²SCAN+rVV10_Å": 46.0, "carriers_trapped_by_the_perfect_sheet": {"about": "In the same cells and methods, the sheet with no defect was searched for a pair of holes or of electrons that traps itself, from joined atoms and broken bonds, and in HSE06 for a single carrier, from a few distortions. A positive depth means that they are lower trapped than in the band, and a negative one that the state is metastable. No barrier to trapping was calculated, and none of this was checked against a measurement.", "states": [{"carriers": "an electron", "structure_in_HSE06": "No bond is made or broken. The largest moment is 0.23 μB, on Ge.", "transition": "(0/-1)", "below_the_conduction_band_eV": {"HSE06": -0.34, "screened hybrid": 0.04}}, {"carriers": "two electrons", "structure_in_HSE06": "Of the host's atoms, these have drawn together: Ge–Ge from 3.94 to 2.61 Å, Ge–Se from 3.45 to 2.61 Å and Ge–Se from 3.45 to 2.74 Å. Of the host's atoms, these have drawn apart: Ge–Se from 2.57 to 3.12 Å, Ge–Se from 2.57 to 3.16 Å and Ge–Se from 2.57 to 3.47 Å. The sheet bends by 0.3 Å across the cell.", "transition": "(0/-2)", "below_the_conduction_band_eV": {"HSE06": -0.17, "screened hybrid": 0.22, "r²SCAN+rVV10": -0.33}}]}, "formation_energy_eV_per_formula_unit": {"HSE06": -0.36, "r²SCAN+rVV10": -0.17, "rev-vdW-DF2": -0.29}}, "formation_energy_when_neutral_eV": {"from solid Se (P3_121)": {"HSE06": 0.2, "r²SCAN+rVV10": 0.22, "rev-vdW-DF2": 0.62}, "Ge-rich": {"HSE06": 0.56, "r²SCAN+rVV10": 0.39, "rev-vdW-DF2": 0.91}, "Se-rich": {"HSE06": 0.2, "r²SCAN+rVV10": 0.22, "rev-vdW-DF2": 0.62}}, "energy_released_as_the_free_neutral_atom_joins_the_sheet_eV": {"HSE06": 2.17, "r²SCAN+rVV10": 2.48, "rev-vdW-DF2": 2.2}, "charge_with_the_Fermi_level_at_mid_gap": {"HSE06": "0", "screened hybrid": "0", "r²SCAN+rVV10": "0", "rev-vdW-DF2": "0"}, "charges_stable_within_the_gap": {"HSE06": [0, -2], "screened hybrid": [1, 0, -1, -2]}, "charge_transition_levels": [{"transition": "(+2/+1)", "caution": "Some of these results are doubtful; see the notes after them.", "from_the_vacuum_eV": {"HSE06": -5.63, "screened hybrid": -5.8}, "above_the_valence_band_eV": {"HSE06": -0.51, "screened hybrid": -0.28}, "below_the_conduction_band_eV": {"HSE06": 2.42, "screened hybrid": 2.94}, "notes_on_the_results": {"caution": ["The defect overlaps its images, so this value depends on the cell's size. At the charge +2 the carrier is lower when spread over the cell in r²SCAN+rVV10, where a higher state that holds it is counted."]}}, {"transition": "(+1/0)", "caution": "Some of these results are doubtful; see the notes after them.", "from_the_vacuum_eV": {"HSE06": -5.34, "screened hybrid": -5.45}, "above_the_valence_band_eV": {"HSE06": -0.22, "screened hybrid": 0.07}, "below_the_conduction_band_eV": {"HSE06": 2.13, "screened hybrid": 2.59}, "notes_on_the_results": {"caution": ["The defect overlaps its images, so this value depends on the cell's size."]}}, {"transition": "(0/-1)", "caution": "Some of these results are doubtful; see the notes after them.", "from_the_vacuum_eV": {"HSE06": -3.48, "screened hybrid": -3.54, "r²SCAN+rVV10": -3.56, "rev-vdW-DF2": -3.93, "r²SCAN+rVV10 with spin–orbit coupling": -3.56}, "above_the_valence_band_eV": {"HSE06": 1.63, "screened hybrid": 1.97, "r²SCAN+rVV10": 1.43, "rev-vdW-DF2": 0.78, "r²SCAN+rVV10 with spin–orbit coupling": 1.41}, "below_the_conduction_band_eV": {"HSE06": 0.28, "screened hybrid": 0.68, "r²SCAN+rVV10": 0.18, "rev-vdW-DF2": 0.41, "r²SCAN+rVV10 with spin–orbit coupling": 0.16}, "notes_on_the_results": {"caution": ["In rev-vdW-DF2 a carrier spreads over the cell, unlike in HSE06. In HSE06 the charge -1 is never the lowest (negative U)."]}}, {"transition": "(-1/-2)", "caution": "Some of these results are doubtful; see the notes after them.", "from_the_vacuum_eV": {"HSE06": -3.54, "screened hybrid": -3.53, "r²SCAN+rVV10": -3.52, "rev-vdW-DF2": -3.73, "r²SCAN+rVV10 with spin–orbit coupling": -3.53}, "above_the_valence_band_eV": {"HSE06": 1.58, "screened hybrid": 1.99, "r²SCAN+rVV10": 1.46, "rev-vdW-DF2": 0.98, "r²SCAN+rVV10 with spin–orbit coupling": 1.44}, "below_the_conduction_band_eV": {"HSE06": 0.33, "screened hybrid": 0.67, "r²SCAN+rVV10": 0.14, "rev-vdW-DF2": 0.21, "r²SCAN+rVV10 with spin–orbit coupling": 0.12}, "notes_on_the_results": {"caution": ["In rev-vdW-DF2 a carrier spreads over the cell, unlike in HSE06. In HSE06 the charge -1 is never the lowest (negative U)."]}}, {"transition": "(0/-2)", "from_the_vacuum_eV": {"HSE06": -3.51, "screened hybrid": -3.54, "r²SCAN+rVV10": -3.54, "rev-vdW-DF2": -3.83, "r²SCAN+rVV10 with spin–orbit coupling": -3.54}, "above_the_valence_band_eV": {"HSE06": 1.61, "screened hybrid": 1.98, "r²SCAN+rVV10": 1.45, "rev-vdW-DF2": 0.88, "r²SCAN+rVV10 with spin–orbit coupling": 1.43}, "below_the_conduction_band_eV": {"HSE06": 0.3, "screened hybrid": 0.68, "r²SCAN+rVV10": 0.16, "rev-vdW-DF2": 0.31, "r²SCAN+rVV10 with spin–orbit coupling": 0.14}}], "agreement_of_the_methods": "HSE06, r²SCAN+rVV10 and rev-vdW-DF2 agree on the sign of the formation energy from the elements, and span 0.42 eV, or 68% of the largest. HSE06, screened hybrid, r²SCAN+rVV10 and rev-vdW-DF2 agree on its charge at mid-gap. From the vacuum, the 2 functionals' (+2/+1) levels span 0.17 eV, or 9% of HSE06's gap. From the vacuum, the 2 functionals' (+1/0) levels span 0.11 eV, or 6% of HSE06's gap. From the vacuum, the 4 functionals' (0/-1) levels span 0.45 eV, or 24% of HSE06's gap. From the vacuum, the 4 functionals' (-1/-2) levels span 0.21 eV, or 11% of HSE06's gap. From the vacuum, the 4 functionals' (0/-2) levels span 0.32 eV, or 17% of HSE06's gap.", "states": [{"charge": 2, "method": "HSE06", "net_spin_μB": 0, "structure": "One Se lies 1.31 Å beyond the sheet's outer plane of atoms, bridging two atoms, with 1 Se at 2.36 Å and 1 Ge at 2.38 Å. Of the host's atoms, these have drawn apart: Ge–Se from 2.57 to 3.08 Å.", "Bader_charges_e": ["Se -0.22"], "one_electron_levels_in_the_gap_eV": {"HSE06": ["1.26: empty, 57% on Se, 43% on Ge", "1.76: empty, 52% on Ge, 48% on Se"], "r²SCAN+rVV10 with spin–orbit coupling": ["0.73 (×2): empty", "1.31 (×2): empty"]}, "charge_correction_eV": 2.33, "nearest_atoms": ["Se 0.00 0.00 2.51", "Se 0.94 1.64 1.10", "Ge -0.61 -1.62 0.87", "Se -2.78 1.69 1.08", "Ge 3.08 -1.33 1.27", "Se 1.22 -3.15 1.03", "Ge -0.99 3.49 1.22"]}, {"charge": 1, "method": "HSE06", "net_spin_μB": 1, "structure": "One Ge lies 1.34 Å beyond the sheet's outer plane of atoms, in a hollow, with 3 Se at 2.49 and 2.55 (×2) Å. One Se lies 1.92 Å beyond the sheet's outer plane of atoms, in line with a site of Se on the sheet's far side along the normal, with 2 Ge at 2.31 and 2.49 Å. A site of Ge is empty, and around it Se–Se is 4.06 (×2) and 4.15 Å, against 3.79 Å in the perfect sheet. The sheet bends by 0.2 Å across the cell.", "largest_moments_μB": ["Se 0.20", "Ge 0.09", "Ge 0.09", "Se 0.05"], "Bader_charges_e": ["Ge +0.78", "Se -0.59"], "one_electron_levels_in_the_gap_eV": {"HSE06": ["1.75: up, empty, 52% on Se, 48% on Ge", "0.37: down, empty, 65% on Se, 35% on Ge", "1.75: down, empty, 52% on Se, 48% on Ge"]}, "charge_correction_eV": 0.55, "nearest_atoms": ["Ge 0.00 0.32 2.75", "Se 0.00 -2.11 3.29", "Ge 0.00 -3.21 1.26", "Se 0.00 2.54 -1.09", "Se 2.08 0.01 1.31", "Se -2.08 0.01 1.31", "Se 1.90 4.71 1.37", "Se -1.89 4.71 1.37", "Ge 1.90 -0.40 -1.12", "Ge -1.90 -0.40 -1.13", "Ge 3.79 1.92 1.39", "Ge -3.79 1.92 1.39", "Se -1.94 -4.63 1.20", "Se 1.94 -4.63 1.21", "Ge 1.84 4.15 -1.08", "Ge -1.84 4.15 -1.08"], "next_states_found": [{"higher_by_eV": {"HSE06": 0.0}, "net_spin_μB": 1, "structure": "One Se lies 1.60 Å beyond the sheet's outer plane of atoms, leaning from its nearest atom, with 1 Ge at 2.29 Å."}]}, {"charge": 0, "method": "HSE06", "net_spin_μB": 0, "structure": "One Se lies 1.98 Å beyond the sheet's outer plane of atoms, in line with a site of Se on the sheet's far side along the normal, with 1 Ge at 2.19 Å. The sheet bends by 0.2 Å across the cell.", "Bader_charges_e": ["Se -0.62"], "one_electron_levels_in_the_gap_eV": {"HSE06": [], "r²SCAN+rVV10 with spin–orbit coupling": []}, "nearest_atoms": ["Se 0.00 0.00 3.48", "Ge 0.00 -1.01 1.53", "Se 1.93 2.43 1.39", "Se -1.95 2.43 1.39", "Se 1.93 -2.50 1.28", "Se -1.94 -2.50 1.29"], "next_states_found": [{"higher_by_eV": {"HSE06": 0.12}, "net_spin_μB": 0, "structure": "One Ge lies 1.36 Å beyond the sheet's outer plane of atoms, in a hollow, with 3 Se at 2.50 and 2.54 (×2) Å. One Se lies 1.93 Å beyond the sheet's outer plane of atoms, in line with a site of Se on the sheet's far side along the normal, with 2 Ge at 2.32 and 2.50 Å. A site of Ge is empty, and around it Se–Se is 4.04 (×2) and 4.18 Å, against 3.79 Å in the perfect sheet. The sheet bends by 0.2 Å across the cell."}]}, {"charge": -1, "method": "HSE06", "net_spin_μB": 1, "structure": "One Ge lies 1.42 Å beyond the sheet's outer plane of atoms, in a hollow, with 3 Se at 2.45 and 2.57 (×2) Å. One Se lies 2.26 Å beyond the sheet's outer plane of atoms, bridging two atoms, with 2 Ge at 2.46 Å. A site of Ge is empty, and around it Se–Se is 3.98 Å, against 3.79 Å in the perfect sheet.", "largest_moments_μB": ["Se 0.25", "Se 0.24", "Ge 0.20", "Se 0.06", "Se 0.06"], "Bader_charges_e": ["Ge +0.73", "Se -0.70"], "one_electron_levels_in_the_gap_eV": {"HSE06": ["0.39: up, filled, 66% on Se, 34% on Ge", "1.26: down, empty, 64% on Se, 36% on Ge"], "r²SCAN+rVV10 with spin–orbit coupling": ["0.08: filled", "0.13: filled", "0.37: filled", "0.87: empty"]}, "charge_correction_eV": 0.65, "nearest_atoms": ["Ge 0.00 0.29 2.63", "Se 0.00 -2.00 3.50", "Ge 0.00 -2.98 1.25", "Se 1.99 -0.24 1.08", "Se -1.98 -0.24 1.08", "Se 0.00 2.24 -1.32", "Se 1.87 4.52 1.06", "Se -1.87 4.52 1.06", "Ge -3.70 1.66 1.24", "Ge 3.70 1.66 1.24"], "next_states_found": [{"higher_by_eV": {"HSE06": 0.24}, "net_spin_μB": 1, "structure": "One Se lies 2.66 Å beyond the sheet's outer plane of atoms, in line with a site of Ge along the normal, with 1 Ge at 2.24 Å. Of the host's atoms, these have drawn apart: Ge–Se from 2.52 to 3.11 Å."}]}, {"charge": -2, "method": "HSE06", "net_spin_μB": 0, "structure": "One Ge lies 1.54 Å beyond the sheet's outer plane of atoms, in a hollow, with 3 Se at 2.40 and 2.62 (×2) Å. One Se lies 2.53 Å beyond the sheet's outer plane of atoms, bridging two atoms, with 2 Ge at 2.40 and 2.54 Å. A site of Ge is empty, and around it Se–Se is 3.81 and 3.98 (×2) Å, against 3.79 Å in the perfect sheet. Of the host's atoms, these have drawn apart: Ge–Se from 2.52 to 3.10 Å. The sheet bends by 0.2 Å across the cell.", "Bader_charges_e": ["Ge +0.70", "Se -0.83"], "one_electron_levels_in_the_gap_eV": {"HSE06": ["0.29: filled, 65% on Se, 35% on Ge"], "r²SCAN+rVV10 with spin–orbit coupling": ["0.02 (×2): filled", "0.35 (×2): filled"]}, "charge_correction_eV": 2.57, "nearest_atoms": ["Ge 0.00 0.24 2.70", "Se 0.00 -1.93 3.73", "Ge 0.00 -2.78 1.34", "Se 1.91 -0.38 1.02", "Se -1.91 -0.38 1.02", "Se 0.00 2.17 -1.36", "Se 1.87 4.47 1.03", "Se -1.87 4.47 1.03", "Ge 3.63 1.50 1.22", "Ge -3.63 1.50 1.22"], "next_states_found": [{"higher_by_eV": {"HSE06": 0.14}, "net_spin_μB": 0, "structure": "One Ge lies 1.42 Å outwards and 1.02 Å sideways from a site of Ge, with 2 Se at 2.38 and 2.55 Å. From it, that site's other neighbours are 2 Se at 3.92 and 4.37 Å. One Se lies 2.70 Å beyond the sheet's outer plane of atoms, bridging two atoms, with 2 Ge at 2.38 and 2.56 Å. Of the host's atoms, these have drawn apart: Ge–Se from 2.52 to 3.20 Å. The sheet bends by 0.3 Å across the cell."}]}], "lowest_neutral_shapes_of_the_search": [{"method": "r²SCAN+rVV10, roughly, in the small cell", "above_the_lowest_eV": 0.0, "net_spin_μB": 0, "structure": "One Se lies 1.96 Å beyond the sheet's outer plane of atoms, in line with a site of Se on the sheet's far side along the normal, with 1 Ge at 2.19 Å."}, {"method": "r²SCAN+rVV10, roughly, in the small cell", "above_the_lowest_eV": 0.12, "net_spin_μB": 0, "structure": "One Ge lies 1.26 Å beyond the sheet's outer plane of atoms, in a hollow, with 3 Se at 2.51 and 2.53 (×2) Å. One Se lies 1.92 Å beyond the sheet's outer plane of atoms, in line with a site of Se on the sheet's far side along the normal, with 2 Ge at 2.32 and 2.51 Å. A site of Ge is empty, and around it Se–Se is 3.92 (×2) and 4.14 Å, against 3.77 Å in the perfect sheet."}, {"method": "r²SCAN+rVV10, roughly, in the small cell", "above_the_lowest_eV": 0.74, "net_spin_μB": 0, "structure": "One Se lies 1.14 Å beyond the sheet's outer plane of atoms, with 1 Se at 2.33 Å and 2 Ge at 2.76 and 2.81 Å. The sheet bends by 0.2 Å across the cell."}, {"method": "r²SCAN+rVV10, roughly, in the small cell", "above_the_lowest_eV": 0.8, "net_spin_μB": 0, "structure": "One Se lies 1.53 Å beyond the sheet's outer plane of atoms, bridging two atoms, with 1 Se at 2.36 Å and 1 Ge at 2.42 Å. Of the host's atoms, these have drawn apart: Ge–Se from 2.56 to 3.88 Å."}], "run_times": ["r²SCAN+rVV10 single point in our DFT code (48 atoms): 20 s on 4 vCPUs (AMD EPYC).", "r²SCAN+rVV10 rough relaxations of the search, up to eight in turn, in our DFT code, 20 runs (49 atoms): 73 to 2,825 s each on 4 vCPUs (AMD EPYC, Intel Xeon).", "relaxations with a learned potential, and not DFT (49 atoms): 13 s on one shared H100.", "relaxations with the learned potential PET-MAD, and not DFT (49 atoms): 115 s on 16 vCPUs (AMD EPYC).", "r²SCAN+rVV10 single point in our DFT code, 6 runs (100 to 101 atoms): 39 to 130 s each on 16 vCPUs (AMD EPYC, Intel Xeon).", "r²SCAN+rVV10 relaxation in our DFT code, 11 runs (101 atoms): 85 to 394 s each on 16 vCPUs (AMD EPYC, Intel Xeon).", "HSE06 single point in our DFT code (100 atoms): 10 s on one H200.", "HSE06 relaxation in our DFT code, 5 runs (101 atoms): 212 to 1,492 s each on 16 vCPUs (AMD EPYC, Intel Xeon).", "HSE06 relaxation in our DFT code, 14 runs (101 atoms): 12 to 23 s each on one H200.", "HSE06 search for a lower electronic state in our DFT code, 2 runs (101 atoms): 514 to 827 s each on 32 vCPUs (AMD EPYC).", "r²SCAN+rVV10 search for a lower electronic state in our DFT code, 4 runs (101 atoms): 116 to 254 s each on 16 vCPUs (AMD EPYC, Intel Xeon).", "screened hybrid single point in our DFT code (100 atoms): 30 s on one H200.", "screened hybrid single point with a search for a lower electronic state in our DFT code (101 atoms): 2,091 s on 32 vCPUs (Intel Xeon).", "rev-vdW-DF2 single point in our DFT code (100 atoms): 35 s on 16 vCPUs (AMD EPYC).", "rev-vdW-DF2 relaxation with a search for a lower electronic state in our DFT code, 5 runs (101 atoms): 91 to 419 s each on 16 vCPUs (AMD EPYC, Intel Xeon).", "r²SCAN+rVV10 spin–orbit single point in our DFT code (100 atoms): 13 s on one H200.", "r²SCAN+rVV10 spin–orbit single point with a search for a lower electronic state in our DFT code (101 atoms): 123 s on 32 vCPUs (Intel Xeon).", "HSE06 search for a lower electronic state in our DFT code, 4 runs (101 atoms): 28 to 43 s each on one H200.", "screened hybrid single point with a search for a lower electronic state in our DFT code, 4 runs (101 atoms): 45 to 93 s each on one H200.", "r²SCAN+rVV10 spin–orbit single point with a search for a lower electronic state in our DFT code, 3 runs (101 atoms): 12 to 28 s each on one H200."]}